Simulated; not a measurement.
{"formula": "Ge4Se9", "space_group": "Pca2_1", "property": "point defect", "of": {"defect": "interstitial H"}, "method": {"name": "r²SCAN+rVV10 supercell at one k-point, searched from several starting structures in PBEsol, corrected for its size, and set against HSE06's band edges, with the energies of the states that are stable or nearly so from a larger supercell of 208 atoms", "program": "VASP 6.6.1, with our DFT code for the band edges and the permittivity, and pydefect 0.10.1 for the correction", "known_error": "This sort of defect wasn't checked systematically, but donors' levels deeper than 0.1 eV were 0.4 eV from measured ones on average, and anion vacancies' 0.6 eV; formation energies were 0.5 eV off for Schottky and Frenkel pairs, nearly all in halides, and a like calculation of neutral oxygen vacancies was 0.8 eV off; those tests had no larger supercell."}, "notes": ["Charges from +1 to −1 were calculated, in a supercell of 104 atoms whose images lie 14.0 Å apart. There, at one mean-value k-point, away from Γ, VASP relaxed 46 defect structures with PBEsol, and then, with r²SCAN+rVV10, the best at each charge that the defect held. A relaxation stops, often at its first step in the second functional, once it is predicted to gain under 4 meV more in the first or 8 meV in the second, and that gain is counted. One that runs out of steps may have up to 50 meV left. The size correction (after Kumagai and Oba) uses a static permittivity taken as 5.4 to 10.0 by axis. In our DFT code's perturbation theory with r²SCAN a polar vibration is too near zero in frequency to fix the permittivity, and that vibration is taken as real and very soft.", "H₂ is taken as no richer than at 1000 K and 1 bar, and all else is at 0 K.", "Only its likeliest places were calculated, so a lower one may have been missed. Only the nearest neighbours are listed, so longer bonds may be left out.", "The remaining notes are on the crystal's structure and ground state.", "The gap in r²SCAN+rVV10 is typically 20 to 30% too narrow, by our tests."], "structure": {"cell": {"a": 17.842, "b": 7.03, "c": 12.094}, "sites": [["Ge", "4a", 0.0418, 0.1752, 0], ["Ge", "4a", 0.145, 0.6793, 0.498], ["Ge", "4a", 0.1691, 0.8101, 0.9217], ["Ge", "4a", 0.2261, 0.308, 0.934], ["Se", "4a", 0.0082, 0.329, 0.8312], ["Se", "4a", 0.0436, 0.8386, 0.9793], ["Se", "4a", 0.0525, 0.7569, 0.6317], ["Se", "4a", 0.1093, 0.8286, 0.3295], ["Se", "4a", 0.149, 0.2954, 0.0922], ["Se", "4a", 0.1466, 0.341, 0.4809], ["Se", "4a", 0.1774, 0.5366, 0.8083], ["Se", "4a", 0.2157, 0.0538, 0.8058], ["Se", "4a", 0.2432, 0.7878, 0.0811]], "relaxed_in": "r²SCAN+rVV10", "starting_structure": "a measured one from the Crystallography Open Database"}, "values": {"host_band_gap_eV": 2.27, "stable_charges": [1, -1], "transition_levels": [{"charges": "+1/-1", "above_valence_band_eV": 1.38, "below_conduction_band_eV": 0.9}], "formation_energy_with_fermi_level_at_valence_band_top_eV": {"+1": 0.28, "0": 2.01, "-1": 3.04}, "formation_energy_with_fermi_level_in_mid_gap_eV": 1.42, "growth_for_these_energies": {"favours_the_defect": "most", "chemical_potentials_from_elements_at_0_K_eV": {"H": -0.71}, "in_equilibrium_with": ["H₂ gas at 1000 K and 1 bar"]}, "capture_of_a_carrier": {"charge_before": 0, "captures": "electron", "zero_phonon_line_eV": 1.25, "relaxation_energy_eV": 1.09, "mean_phonon_energy_meV": null, "huang_rhys_factor": null, "classical_barrier_to_nonradiative_capture_eV": null, "emission_peak_if_radiative_eV": null, "emission_width_at_300_K_eV": null}}, "ground_state": {"method": "r²SCAN+rVV10", "program": "our DFT code", "energy_above_hull_meV_per_atom": 6, "magnetic_order": "none"}, "notes_on_the_results": {"notes": ["Aligned by the mean electrostatic potential, HSE06's valence-band top lies 0.30 eV below r²SCAN+rVV10's, and its conduction-band bottom 0.29 eV above r²SCAN+rVV10's, whose gap is 1.69 eV with the supercell's settings. Unless it is said below, a deep level stays put while those edges move, so its depth changes by that edge's shift.", "With r²SCAN+rVV10, VASP also relaxed the states that are stable or nearly so in a larger supercell, of 208 atoms whose images lie 18.5 Å apart, and corrected them likewise. That changed their energies by −0.02 eV at +1, −0.04 eV at 0 and −0.03 eV at −1. The results include those changes, while the structures, the relaxation that follows a capture and any other state's energy are the first cell's. Counting from the valence-band top, the first cell alone gave (+1/−1) at 1.38 eV.", "The level (+1/−1) takes more than one electron at once (negative U), and there the charge 0 lies 0.35 eV higher.", "At a charge of +1, it has 1 Se at 1.48 Å. At a charge of −1, it has 1 Se at 1.51 Å, and one Se atom has moved 1.0 Å towards it.", "At a charge of 0 the defect can capture an electron from the conduction-band bottom, which frees 1.25 eV. The atoms then rearrange, by 13.9 amu^½ Å in mass-weighted distance, and give 1.09 eV to phonons, so the emission peaks at 0.16 eV. Of that relaxation, 0.05 eV is the correction for the cell's size, mostly for the ions' polarisation beyond it. The motion and its forces are only those within the cell. An atom moves by 1.5 Å or more, so that distance is too long if a like site lies nearer. By the forces that set off that motion, the phonons' mean energy is 17 meV, and so the Huang–Rhys factor is 63. That makes the band 0.32 eV wide at half its height in the cold, and 0.57 eV at 300 K. The two states' parabolas cross 0.01 eV up, which is the classical barrier to capture without light. Any error in HSE06's gap passes into these energies. This capture is at the level (0/−1), 1.03 eV above the valence-band top and 1.25 eV below the conduction-band bottom. That isn't among the levels above, since the state at a charge of 0 misses being stable by 0.35 eV where it comes nearest. In that state, with one unpaired electron and 81% of the atoms' spin on three Se and one Ge, it has 1 Se at 1.48 Å. One pair of parabolas doesn't describe so long a move, so the phonons' energy, the Huang–Rhys factor and the barrier can't be trusted. By these energies so much of what the capture frees goes to phonons that it would hardly give light, so its peak and width are only for information. In our tests in GaN, this method's emission peaks were 0.15 to 0.9 eV too low.", "H is bonded at −1 as it is at +1, so it isn't a hydride there, and the two electrons are on the host."]}, "run_times": {"this_property": ["Our DFT code, r²SCAN single point (52 atoms, 8 k-points): 72 s on 4 vCPUs (AMD EPYC).", "Our DFT code, r²SCAN single point (52 atoms, 36 k-points): 72 s on 16 vCPUs (AMD EPYC).", "Our DFT code, r²SCAN single point with band energies, 3 runs (52 atoms): from 37 s (8 k-points, bands at 4 k-points) to 88 s (8 k-points, bands at 27 k-points) on 16 vCPUs (AMD EPYC), summing to 2.9 min.", "Our DFT code, HSE06 single point (52 atoms, 4 k-points): 8.1 min on 32 vCPUs (AMD EPYC).", "Our DFT code, r²SCAN DFPT Γ-point phonons, permittivity and Born charges with their ground state (52 atoms, 12 k-points, further k-points of its own for the field's response): 16 min on 16 vCPUs (AMD EPYC).", "pydefect, finite-size charge corrections, 49 runs: 2 to 4 s each on 4 vCPUs, summing to 2.2 min.", "Its runs, timed or not, include those on the perfect crystal, and any on an element, but not those behind its hull of competing phases."]}}